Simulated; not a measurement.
{"formula": "AlVO3", "space_group": "P2_1/m", "property": "relaxed structure and formation energy", "method": {"name": "r²SCAN+U (U = 1 eV on V)", "program": "dft", "known_error": "On oxides and halides with a U in our tests, it missed measured formation enthalpies by 0.03 eV per atom and volumes by 1% on average. Its competing phases and elements may have used any of our builds. Put on one zero, their energies agreed within 0.13 meV per atom in nine of ten, but about one magnetic run in fifty ended in another state."}, "notes": ["A learned potential took the relaxation's first steps, and DFT finished it. No distortion of lower symmetry was looked for, except any that an order of spins or orbitals brings, so the crystal may be unstable against one.", "The hull is built from a list of measured and predicted phases of these elements, in the same method. Most of those were relaxed by a learned potential and then loosely by DFT, which in a few left the potential's cell as it was.", "The energies of the metals with a U, and of O₂, F₂ and Cl₂, each have a shift that is fitted to measured formation enthalpies.", "A label such as O1 counts that element's sites, in the structure's order.", "The formation energy is relative to fcc Al, V's fitted energy and O₂'s fitted energy.", "Its gap is called direct or indirect in the zone of the magnetic cell, which is twice as large as the crystal's primitive cell and folds its bands.", "In our tests on oxides, the gap in r²SCAN with a U missed measured ones by 0.5 eV on average, and was about as often too wide as too narrow.", "r²SCAN+U can choose the wrong magnetic order, or give one to a crystal that really has none."], "caution": "Some of these results are doubtful; see the notes after them.", "values": {"formation_energy_eV_per_atom": -2.863, "energy_above_hull_meV_per_atom": 94, "band_gap_eV": 2.08, "gap_is_direct": false, "least_direct_gap_eV": 2.12, "density_g_per_cm3": 3.87, "volume_Å3_per_atom": 10.8, "magnetic_order": "antiferromagnetic", "kind_of_order_is_decided_in_this_method": true, "net_moment_μB_per_formula_unit": 0.0, "dimensions_of_bonding": 3, "is_polar": false, "nearest_neighbours_Å": {"Al–O": 1.76, "V–O": 2.02}, "neighbours": {"Al": "5 O at 1.76 to 1.96 Å [AlO₅ trigonal bipyramid]", "V": "6 O at 2.02 to 2.08 Å [distorted VO₆ trigonal prism]", "O1": "1 Al at 1.88 Å and 3 V (2 at 2.02 and 1 at 2.04 Å)", "O2": "3 Al (2 at 1.76 and 1 at 1.96 Å)", "O3": "1 Al at 1.83 Å and 3 V (1 at 2.05 and 2 at 2.08 Å)"}, "shortest_distances_of_other_pairs_Å": {"Al–Al": 2.78, "Al–V": 3.0, "V–V": 3.11}, "lowest_mixture_of_other_formulas": [{"formula": "Al2O3", "space_group": "R-3c", "share_of_atoms": 0.5, "formation_energy_eV_per_atom": -3.397, "structure_is_from": "the Materials Project"}, {"formula": "V2O3", "space_group": "C2/c", "share_of_atoms": 0.5, "formation_energy_eV_per_atom": -2.517, "structure_is_from": "the Materials Project"}], "energy_above_that_mixture_meV_per_atom": 94}, "structure": {"cell": {"a": 5.028, "b": 3.107, "c": 7.105, "beta": 103.34}, "sites": [["Al", "2e", 0.1394, 0.25, 0.153], ["V", "2e", 0.2806, 0.25, 0.5867], ["O", "2e", 0.4559, 0.25, 0.3548], ["O", "2e", 0.8037, 0.25, 0.9485], ["O", "2e", 0.9592, 0.25, 0.3497]], "relaxed_in": "r²SCAN+U (U = 1 eV on V)", "before_relaxation": {"source": "a calculated one from the Alexandria database", "space_group": "P2_1/m", "cell": {"a": 5.114, "b": 3.177, "c": 7.207, "beta": 104.26}, "sites": [["Al", "2e", 0.1355, 0.25, 0.1545], ["V", "2e", 0.2834, 0.25, 0.5897], ["O", "2e", 0.4544, 0.25, 0.356], ["O", "2e", 0.8079, 0.25, 0.9429], ["O", "2e", 0.9575, 0.25, 0.3489]]}}, "notes_on_the_results": {"notes": ["Through its 5 O, Al shares edges with 2 Al and 1 V, and corners with 2 Al (Al–O–Al 123°) and 4 V. Through its 6 O, V shares edges with 1 Al and 6 V, and corners with 4 Al.", "Another structure of this formula, one from the Materials Project in space group R-3, lies 71 meV per atom below the crystal. That structure has a formation energy of −2.934 eV per atom and 9.3 Å³ per atom, and is listed with 10 atoms in its primitive cell. On its own mesh of k-points, that structure's gap is 1.4 eV in r²SCAN+U (a full calculation may find another magnetic order, and a gap that differs by about 1 eV).", "Occupations of the d shells' natural orbitals, out of 1 for each spin, with U = 1 eV on V: V, majority 0.99, 0.98, 0.24, 0.21, 0.16 and minority 0.20, 0.17, 0.13, 0.09, 0.07.", "The electrons with a U may settle in several states, and this is the lowest that a search found in this cell."]}, "run_times": {"relaxation_and_ground_state": ["The learned potential PET-OMat, first guess at the structure, which DFT may not use (10 atoms): 9 s on 4 vCPUs (Intel Xeon).", "r²SCAN+U single point, 16 runs: from 6 s (10 atoms, 96 k-points, light settings) to 13 s (20 atoms, 24 k-points, spin-polarised, light settings) on 4 vCPUs (AMD EPYC), summing to 2.8 min.", "r²SCAN+U single point, 7 runs (spin-polarised): from 7 s (20 atoms, 48 k-points, light settings) to 16 s (20 atoms, 192 k-points) on 16 vCPUs (AMD EPYC), summing to 72 s.", "r²SCAN+U search for the lowest filling of the orbitals, 2 runs (spin-polarised, light settings): 5 s (10 atoms, 30 k-points) and 10 s (20 atoms, 12 k-points) on 4 vCPUs (AMD EPYC).", "r²SCAN+U relaxation, 2 runs (spin-polarised): 6 s (10 atoms, 105 k-points, 6 steps) and 15 s (20 atoms, 48 k-points, 7 steps) on 16 vCPUs (AMD EPYC).", "r²SCAN+U single point with band energies, 3 runs (20 atoms, 192 k-points, spin-polarised): from 21 s (bands at 15 k-points) to 31 s (bands at 155 k-points) on 16 vCPUs (AMD EPYC), summing to 76 s.", "Together these used 58 vCPU-minutes."]}}